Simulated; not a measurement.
{"formula": "La2Si4CN6", "space_group": "Pnma", "property": "pair of antisites", "of": {"defect": "La and Si on each other's sites", "charge": 0}, "method": {"name": "r²SCAN supercell, relaxed in a fixed cell", "program": "dft", "known_error": "It wasn't checked against measurement; in our tests larger cells changed it by up to 0.52 eV, and may change it by more where the two atoms aren't neighbours or leave their sites."}, "notes": ["Only the neutral defect was calculated, though in a crystal with a gap a charged one may cost less.", "An element's sites are numbered in the order in which the structure lists them.", "The remaining notes are on the crystal's structure and ground state.", "The gap in r²SCAN is typically 20 to 30% too narrow, by our tests."], "structure": {"cell": {"a": 10.179, "b": 6.014, "c": 10.551}, "sites": [["La", "4c", 0.05, 0.25, 0.1047], ["La", "4c", 0.4089, 0.25, 0.0612], ["Si", "4c", 0.0172, 0.25, 0.7399], ["Si", "4c", 0.2972, 0.25, 0.5758], ["Si", "8d", 0.2275, 0.0037, 0.3305], ["C", "4c", 0.2047, 0.25, 0.7369], ["N", "4c", 0.2693, 0.25, 0.2545], ["N", "4c", 0.4648, 0.25, 0.6069], ["N", "8d", 0.0548, 0.5206, 0.3335], ["N", "8d", 0.2225, 0.51, 0.9871]], "relaxed_in": "r²SCAN", "starting_structure": "a calculated one from the Materials Project"}, "values": {"energy_to_exchange_two_nearby_atoms_eV": null}, "ground_state": {"method": "r²SCAN", "program": "dft", "energy_above_hull_meV_per_atom": 0, "magnetic_order": "none"}, "notes_on_the_results": {"notes": ["Its energy isn't settled. The crystal itself has a lower form, into which the defect lets it relax. With both atoms back on their own sites, the supercell of 104 atoms relaxes to 2 meV per atom under the crystal, or 0.21 eV in all. There N has moved furthest, by 0.30 Å, and to within 0.1 Å the space group is P2_1/c. In a supercell of 104 atoms that repeats every 11.8 Å, the calculation gave 7.03 eV for the exchange of La2–Si3 (3.19 Å). The swap is set against the supercell relaxed without it, which lies 0.21 eV under the undistorted crystal. A lone swap's energy in this crystal may be very different, so nothing here counts as a value. A learned potential (PET-OMat) gave DFT its first guess."]}, "run_times": {"this_property": ["The learned potential PET-OMat, relaxations of a supercell with an antisite pair (104 atoms, 11 defect positions): 1.9 min on 16 vCPUs (Intel Xeon).", "r²SCAN relaxation in a fixed cell, 5 runs (104 atoms, 4 k-points): from 32 s (7 steps) to 93 s (22 steps) on 16 vCPUs (AMD EPYC), summing to 4.4 min.", "r²SCAN single point, 11 runs: from 12 s (52 atoms, 32 k-points) to 44 s (104 atoms, 16 k-points) on 16 vCPUs (AMD EPYC), summing to 5.5 min.", "r²SCAN single point (52 atoms, 8 k-points): 18 s on 4 vCPUs (AMD EPYC).", "Together these used 3.1 vCPU-hours.", "Its runs, timed or not, include those on the perfect crystal."]}}